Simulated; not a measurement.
{"formula": "Lu2O2Se", "space_group": "P-3m1", "property": "spin–orbit splittings at the band edges", "method": {"name": "r²SCAN with spin–orbit coupling", "program": "dft", "known_error": "In our tests on 11 semiconductors with no atom heavier than tellurium, r²SCAN's split-off energies were typically 5% under the measured ones (in Carrier and Wei, arXiv:cond-mat/0403409), while its gaps are usually too narrow, and its spin splittings have had only one test against measurement (Sakano et al., arXiv:1205.3005)."}, "notes": ["The bands, and so the gap, were made self-consistent with spin–orbit coupling, with no atom moved.", "The crystal has an inversion, which with time reversal keeps every level twofold, so no band's spins are split.", "r²SCAN puts lutetium's filled 4f level too high, so it may form the valence top here or mix into it, where a real crystal's doesn't.", "The remaining notes are on the crystal's structure and ground state.", "The gap in r²SCAN is typically 20 to 30% too narrow, by our tests."], "values": {"r²SCAN_gap_without_the_coupling_eV": 2.51, "r²SCAN_gap_with_the_coupling_eV": 2.36, "valence_top_at": "A", "conduction_bottom_at": "Γ", "valence_spin_splitting_meV": 0, "valence_spin_splitting_coefficient_α_eV_Å": 0, "conduction_spin_splitting_meV": 0, "conduction_spin_splitting_coefficient_α_eV_Å": 0}, "structure": {"cell": {"a": 3.742, "c": 6.68}, "sites": [["Lu", "2d", "1/3", "2/3", 0.2915], ["O", "2d", "1/3", "2/3", 0.6257], ["Se", "1a", 0, 0, 0]], "relaxed_in": "r²SCAN", "starting_structure": "a calculated one from the Materials Project"}, "ground_state": {"method": "r²SCAN", "program": "dft", "energy_above_hull_meV_per_atom": 0, "magnetic_order": "none"}, "notes_on_the_results": {"notes": ["Without the coupling, neither edge is a threefold level that lies clear of the other bands, so no split-off energy is given."]}, "run_times": {"this_property": ["r²SCAN+SOC single point with band energies (5 atoms, 144 k-points, with a search for the band edges over many further k-points): 8 s on 16 vCPUs (Intel Xeon)."]}}